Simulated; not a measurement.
{"subject": "Segregation of P in place of Ni to the coincidence interface of Pnma NiSi(010) with two sheets of graphene", "series": ["Guests in place of Ni at the coincidence interface of Pnma NiSi(010) with two sheets of graphene, in which the guest changes", "P in place of Ni at the interfaces of NiSi (MnP type), in which the other material or the faces that meet changes"], "method": "Plane-wave PAW r²SCAN+rVV10, at a cutoff of 480 eV, with no spin–orbit coupling, zero-point energy or entropy. The periodic cell has 214 sites and one guest for every 1.13 nm² of the interface, 7.5 Å from its images. Its size is fixed, and its second interface, whose atoms are held, is 15.1 Å away across the NiSi. The learned potential PET-MAD proposed forms at the interface from 94 starts. r²SCAN+rVV10 relaxed 7 of those forms, mostly the likeliest to be lowest. The perfect crystal, in a cell of 96 sites, was searched likewise. Throughout, the perfect crystal included, the guest replaces one Ni atom. It may prefer another sort of site, which isn't compared here. A guest beside a vacancy wasn't tried, and a large one may lie lower there. Nor was it tried on the sites of the C or inside that, where it may lie lower. Relaxations ran to 0.015 eV/Å, looser than the program's default, on 3 k-points with a Gaussian smearing of 0.25 eV. Each energy is a single point on 24 k-points, at a smearing of 0.15 eV, with a search for lower electronic states, extrapolated to no smearing. In those the program solves a few k-points and interpolates to the rest, which isn't its default, and the search's trials take a coarser mesh. The other cells' meshes are about as dense. The other methods are such single points on r²SCAN+rVV10's lowest structures, scaled to their own volume of NiSi: rev-vdW-DF2 (390 eV, lengths × 1.009) and RPBE+D4 (390 eV, lengths × 0.9953). Neighbours are an element's atoms up to 1.25 times as far as its nearest. A segregation energy is a form's energy less that of the guest's lowest form in the perfect crystal, so a negative one means that the interface binds it. Whether the guest would dissolve or precipitate isn't tested.", "known_errors": "In our tests on 6 cases at interfaces, twice the area moved the lowest segregation energy by 0.04 eV on average (8% of the mean size, and at most 0.11 eV), and the change in the work of separation by 0.07 eV on average (8% of the mean size, and at most 0.18 eV). Harder searches on other potentials found a form over 0.05 eV lower, in the bulk or at the interface, in none of 20 random cases, and on the faces in 4 of 20. None of those tests had a compound wire or SiO2. ", "lab_check": "Too few measurements could be compared to pass or fail our segregation energies at interfaces. Against the only one, a loosely measured enthalpy at Al's interface with Al₂O₃, r²SCAN bound the guest too weakly, by 57% of the measured size.", "clean_interface": {"method": "r²SCAN+rVV10", "surface_cells_of_wire_and_partner": [4, 21], "angle_between_their_shortest_lattice_vectors_deg": 12.6, "wire_strain_percent": 0, "partner_principal_strains_percent": [2.4, 1.0], "wire_thickness_A": 15.1, "partner_thickness_A": 6.9, "wire_atoms_in_a_full_layer": 16, "wire_atoms_added_at_the_interface": 2, "wires_outer_layers": [{"atoms": 18, "spacing_from_the_partners_first_layer_A": 3.51}], "pairs_across_the_interface": {"Ni-C": {"shortest_A": 3.1}, "Si-C": {"shortest_A": 3.19}}, "work_of_separation_J_m2": 0.41, "parted_face": "The faces keep the interface's own arrangement or number of atoms, so they aren't both perfect.", "work_of_adhesion_against_a_perfect_face_J_m2": 0.42, "work_of_parting_one_layer_within_the_wire_J_m2": 3.27, "found_by": "learned potentials' searches over translations and the number of the wire's formula units, with the lowest forms relaxed in r²SCAN+rVV10. The orientation and termination were chosen, and the interface was kept sharp."}, "in_the_perfect_crystal": [{"form": "in place of Ni", "r²SCAN+rVV10": {"site_without_the_guest": {"neighbours": "6 Si at a mean 2.33 Å and 4 Ni at a mean 2.66 Å", "Voronoi_volume_A3": 11.4}, "guest_off_that_site_A": 0.4, "guest_to_neighbours_A": {"Si": [2.26, 2.26, 2.38, 2.42, 2.62, 2.63], "Ni": [2.43, 2.49]}, "guest_Voronoi_volume_A3": 12.6, "largest_move_of_the_host_A": 0.38, "guest_Bader_charge_e": -1.41}}], "at_the_interface": [{"form": "in place of Ni, 1.4 Å from the plane", "such_places_per_nm2": 0.88, "r²SCAN+rVV10": {"site_without_the_guest": {"neighbours": "4 Si at a mean 2.25 Å and 4 Ni at a mean 2.59 Å", "Voronoi_volume_A3": 14.1}, "guest_off_that_site_A": 0.71, "guest_to_neighbours_A": {"Ni": [2.28, 2.29], "Si": [2.28, 2.33]}, "guest_Voronoi_volume_A3": 18.3, "largest_move_of_the_host_A": 1.93, "guest_Bader_charge_e": -0.96, "segregation_energy_eV": -3.27}}, {"form": "off its site, 1.2 Å from the plane, with one Ni site left empty 1.6 Å away", "such_places_per_nm2": 0.88, "r²SCAN+rVV10": {"site_without_the_guest": {"neighbours": "5 Si at a mean 2.28 Å and 3 Ni at a mean 2.61 Å", "Voronoi_volume_A3": 13.8}, "guest_off_that_site_A": 1.59, "guest_to_neighbours_A": {"Si": [2.29, 2.29, 2.33], "Ni": [2.34], "C": [3.14, 3.29, 3.4, 3.62, 3.7, 3.76, 3.86, 3.92]}, "guest_Voronoi_volume_A3": 17.7, "largest_move_of_the_host_A": 1.82, "guest_Bader_charge_e": -1.21, "segregation_energy_eV": -3.0}}, {"form": "in place of Ni, 1.0 Å from the plane", "such_places_per_nm2": 0.88, "r²SCAN+rVV10": {"site_without_the_guest": {"neighbours": "5 Si at a mean 2.33 Å and 3 Ni at a mean 2.67 Å", "Voronoi_volume_A3": 15.1}, "guest_off_that_site_A": 1.14, "guest_to_neighbours_A": {"Ni": [2.16], "Si": [2.26, 2.29, 2.76]}, "guest_Voronoi_volume_A3": 17.2, "largest_move_of_the_host_A": 1.67, "guest_Bader_charge_e": -0.98, "segregation_energy_eV": -2.82}}, {"form": "in place of Ni, 1.4 Å from the plane", "such_places_per_nm2": 0.88, "r²SCAN+rVV10": {"site_without_the_guest": {"neighbours": "3 Si at a mean 2.22 Å and 4 Ni at a mean 2.54 Å", "Voronoi_volume_A3": 15.2}, "guest_to_neighbours_A": {"Ni": [2.23, 2.61], "Si": [2.24, 2.31, 2.64], "C": [2.98, 3.19, 3.3, 3.41, 3.68]}, "guest_Voronoi_volume_A3": 16.8, "largest_move_of_the_host_A": 0.24, "guest_Bader_charge_e": -0.84, "segregation_energy_eV": -2.82}}, {"form": "off its site, 1.1 Å from the plane, with one Ni site (the roomiest) left empty 2.8 Å away", "such_places_per_nm2": 0.88, "r²SCAN+rVV10": {"site_without_the_guest": {"neighbours": "4 Si at a mean 2.25 Å and 4 Ni at a mean 2.79 Å", "Voronoi_volume_A3": 16.3}, "guest_off_that_site_A": 2.75, "guest_to_neighbours_A": {"Ni": [2.16], "Si": [2.25, 2.35, 2.65], "C": [2.9, 3.08, 3.29, 3.31, 3.57]}, "guest_Voronoi_volume_A3": 17.4, "largest_move_of_the_host_A": 0.29, "guest_Bader_charge_e": -0.76, "segregation_energy_eV": -2.69}}, {"form": "in place of Ni, 1.3 Å from the plane", "such_places_per_nm2": 0.88, "r²SCAN+rVV10": {"site_without_the_guest": {"neighbours": "5 Si at a mean 2.34 Å and 3 Ni at a mean 2.74 Å", "Voronoi_volume_A3": 15.4}, "guest_off_that_site_A": 0.88, "guest_to_neighbours_A": {"Si": [2.23, 2.25, 2.63], "Ni": [2.29, 2.52]}, "guest_Voronoi_volume_A3": 17.9, "largest_move_of_the_host_A": 1.11, "guest_Bader_charge_e": -1.02, "segregation_energy_eV": -2.42}}], "lowest_form": {"segregation_energy_eV": {"r²SCAN+rVV10": -3.27, "rev-vdW-DF2": -2.85, "RPBE+D4": -2.87}, "agreement": "The methods agree on the sign. In r²SCAN+rVV10, rev-vdW-DF2 and RPBE+D4 the interface binds the guest. They span 0.42 eV, or 13% of the largest."}, "cohesion": {"method": "The cell is parted between its two materials by 13 Å of vacuum, with a dipole correction, and relaxed. The change in the work of separation is the guest's energy on the faces less that in its lowest form at the interface (Rice and Wang's measure), so a positive one strengthens it and a negative one embrittles it. This is ideal brittle parting, with no plasticity, and it matters only as far as the guest gathers there. r²SCAN+rVV10 relaxed 4 of the potential's forms on the faces. The two materials stay joined at the cell's second interface.", "lab_check": "This sort missed its lab check, of the sign of a guest's effect on adhesion. With the guest in the lowest form that counted on either face, r²SCAN (in some cases r²SCAN+rVV10) had the right sign in 12 of 13 cases where it lowers a measured adhesion, and in 6 of 11 where it raises one (3 of 11 before we found values on oxides' faces unsound, and stopped counting them). With the guest kept on the wire's face those were 9 of 13 and 9 of 11. Most of the measurements are loose, and a bare face can be far more reactive than a real one.", "with_the_guest_on_the_face_of_the_wire": {"form": "0.7 Å beyond the outermost plane of the face of NiSi, with one Ni site left empty 1.8 Å away", "r²SCAN+rVV10": {"site_without_the_guest": {"neighbours": "3 Si at a mean 2.22 Å and 4 Ni at a mean 2.52 Å"}, "guest_off_that_site_A": 1.84, "guest_to_neighbours_A": {"Si": [2.2, 2.28], "Ni": [2.25, 2.79]}, "largest_move_of_the_host_A": 0.2, "guest_Bader_charge_e": -1.08, "change_in_work_function_eV": 0.02, "segregation_energy_eV": -3.99}, "change_in_work_of_separation_eV_per_guest": {"r²SCAN+rVV10": -0.73, "rev-vdW-DF2": -0.7, "RPBE+D4": -0.83}, "at_this_coverage": {"r²SCAN+rVV10": {"J_m2": -0.1, "percent_of_the_clean_work": -25.2}}, "agreement": "The methods agree on the sign. In r²SCAN+rVV10, rev-vdW-DF2 and RPBE+D4 it lowers the work of this parting, which may not be the easiest. They span 0.13 eV, or 16% of the largest."}, "with_the_guest_on_the_face_of_the_other_material": "No form there counted, so there's no value, though that parting may be the easier one."}, "structure": {"about": "The lowest form at the interface, relaxed in r²SCAN+rVV10, in Å, from the guest outwards. The interface is normal to z.", "cell": [[5.098, 5.557, 0.0], [-10.196, 11.113, 0.0], [0.399, -1.539, 21.963]], "atoms": "P 0.00 0.00 0.00; Ni -2.20 -0.32 -0.48; Si 1.35 -1.81 -0.37; Ni 1.76 1.46 -0.15; Si -0.54 -0.97 -2.05; Si 2.10 0.72 -2.20; Ni 0.39 2.23 -2.18; C 0.44 0.27 3.17; Ni 3.24 -0.55 -0.62; C 0.12 -1.14 3.17; C -0.61 1.24 3.16; Si -3.13 1.72 0.02; C 1.82 0.71 3.16; C -1.26 -1.58 3.16; Ni 0.30 -3.13 -2.14; Ni 0.42 0.18 -3.79; C -1.99 0.80 3.16; Si 1.22 3.63 -0.47; Ni -2.16 -2.59 -1.97; Si -3.14 0.78 -2.23; C -2.31 -0.61 3.15; C 1.17 -2.11 3.17; C -0.29 2.65 3.14; Si -1.01 -4.01 -0.35; Ni -2.32 2.91 -2.06; Ni 1.35 -4.05 -0.08; Si -1.27 1.70 -3.70; C 2.87 -0.26 3.17; C 2.14 2.12 3.15; Ni -2.13 -0.53 -3.79; C 2.55 -1.67 3.17; Ni 2.83 -2.65 -2.08; Si 1.27 -2.00 -3.82; C 1.09 3.09 3.14; C -1.58 -2.99 3.16; C -3.04 1.77 3.16; Ni -4.71 0.18 -0.58; C 0.85 -3.52 3.17; Si -0.55 4.32 -2.11; Ni 2.97 -0.52 -3.85; C -3.69 -1.05 3.14; C -1.34 3.62 3.14; C -0.53 -3.96 3.17; Si 4.59 -1.17 -2.24; C -2.71 3.18 3.16; Si 1.32 3.50 -3.74; C 4.24 0.18 3.18; Si -3.86 3.84 -0.40; C 3.60 -2.64 3.17; Si -1.25 -3.82 -3.75; Si 5.47 -0.58 0.02; Si 3.65 -4.12 -0.47; Ni -2.07 5.08 -0.68; Si -0.54 -1.09 -5.44; C -4.42 1.33 3.15; Si 1.82 -4.82 -2.21; C -4.74 -0.08 3.14; Ni -4.83 2.35 -1.99; C 1.90 -4.49 3.17; Si 2.00 0.77 -5.46; Ni 0.31 2.26 -5.42; C -1.02 5.03 3.13; Ni -4.72 0.14 -3.76; C 3.27 -4.05 3.16; C 5.30 -0.79 3.17; Si -3.10 0.75 -5.43; C 4.97 -2.20 3.17; Ni 0.31 -3.29 -5.48; Si -3.86 3.52 -3.73; C -3.77 4.15 3.15; Ni -2.22 -2.61 -5.45; C -0.97 -0.13 6.45; Ni -2.24 2.93 -5.41; C 0.09 -1.11 6.46; C -0.64 1.27 6.45; Si 3.78 -3.89 -3.78; Ni 5.35 -3.31 -2.15; Ni 0.38 -5.39 -3.87; Ni -2.16 5.03 -3.78; C 1.46 -0.66 6.47; Ni 2.86 -2.62 -5.47; Ni 2.58 -6.15 -0.61; Si -6.49 1.63 -0.39; C -5.47 2.30 3.15; C 0.73 1.72 6.45; C 1.78 0.75 6.47; C 1.57 -5.90 3.17; C -2.34 -0.58 6.45; C -0.24 -2.52 6.48; Si -0.56 4.44 -5.42; C -1.70 2.25 6.45; C -5.14 3.71 3.14; C -2.07 6.00 3.14; Ni 0.40 0.17 -7.11; C 2.51 -1.64 6.49; Si 6.63 -2.82 -0.19; Si 4.55 -1.14 -5.49; C 1.06 3.13 6.45; C -3.44 5.56 3.15; C -2.67 -1.99 6.46; C -1.61 -2.96 6.47; C -3.40 0.40 6.45; C 3.16 1.19 6.48; C 4.33 -5.02 3.15; C -3.07 1.80 6.45; Si -1.28 1.68 -7.09; Si -3.09 6.37 -2.18; C 0.81 -3.49 6.49; Ni -2.15 -0.51 -7.09; C 2.19 -3.05 6.50; Si 1.27 -2.01 -7.12; C 6.02 -3.17 3.16; C -1.37 3.66 6.45; Si 2.00 -4.81 -5.47; Ni -4.57 5.99 -0.47; Si -6.34 1.70 -3.75; Si -5.72 4.57 -1.97; Ni -4.78 2.26 -5.44; C 0.00 4.10 6.46; C 3.89 -1.19 6.50; Si 6.36 -2.05 -3.80; Ni 2.95 -0.51 -7.12; C 4.21 0.22 6.50; Ni 2.94 -6.08 -3.80; C -6.84 1.86 3.15; C 5.70 -4.58 3.15; C 2.63 -6.87 3.16; Si 1.26 3.53 -7.09; C -4.77 -0.05 6.46; C -4.12 2.78 6.45; C 0.49 -4.90 6.50; C 4.00 -6.43 3.15; Ni -7.34 2.98 -2.16; Si 3.81 1.67 -7.11; C 3.24 -4.02 6.50; Ni -4.72 5.71 -3.76; C -2.42 4.63 6.46; Ni 5.40 -3.32 -5.47; C 4.94 -2.17 6.50; C 7.40 -2.73 3.16; Ni -4.69 0.16 -7.08; C -3.80 4.19 6.46; C 4.62 -3.58 6.49; C -5.82 0.92 6.45; Si -3.82 3.53 -7.09; C -5.50 2.33 6.45; Si -0.56 -1.10 -8.78; Si -3.11 6.30 -5.43; C 1.54 -5.87 6.49; C 2.92 -5.43 6.49; Ni 0.40 -5.40 -7.12; Ni -2.14 5.03 -7.08; Si 3.81 -3.91 -7.11; Si -5.64 4.44 -5.43; Ni 0.31 2.26 -8.74; Si 1.99 0.76 -8.78; C -2.10 6.04 6.46; C 6.32 -1.72 6.49; Si -3.09 0.75 -8.76; Ni 0.32 -3.30 -8.75; Ni -2.23 -2.61 -8.75; Ni -2.23 2.94 -8.74; Ni 2.87 -2.62 -8.76; Ni -7.33 2.93 -5.44; C -4.85 5.16 6.48; C 5.67 -4.55 6.49; Si 6.37 -2.04 -7.11; C -6.55 3.30 6.47; Ni 2.96 -6.09 -7.11; Si -0.55 4.45 -8.76; C 3.97 -6.40 6.48; Si 4.55 -1.12 -8.78; Ni 0.69 0.73 10.00; C -3.15 7.01 6.48; Si -1.28 7.21 -7.09; Ni -4.78 2.25 -8.73; Si 2.00 -4.81 -8.78; Si 2.41 -0.72 9.93; Ni -4.69 5.71 -7.10; Ni -1.85 1.40 9.99; Si -0.13 -2.71 9.92; Si -2.67 -0.72 9.92; Si -0.12 2.85 9.92; Ni 0.40 0.15 -10.43; Ni 3.24 1.40 9.99; Si -1.27 1.68 -10.43; Ni -2.15 -0.51 -10.42; Si 1.28 -2.03 -10.43; C 2.27 -8.25 6.48; Ni 5.42 -3.31 -8.75; Ni 2.94 -0.51 -10.43; Ni -4.40 0.71 10.00; Si 1.29 3.53 -10.43; Ni 0.69 -4.83 10.00; Si -3.09 6.30 -8.77; Si 3.83 1.68 -10.44; Ni 3.24 -4.16 10.00; Si -5.64 4.43 -8.77; Si -2.68 4.83 9.93; Ni -4.69 0.15 -10.41; Si 4.97 -2.73 9.93; Si -5.22 2.83 9.93; Si -3.81 3.51 -10.43; Ni 0.40 -5.41 -10.42; Ni -2.15 5.04 -10.43; Ni -7.32 2.93 -8.75; Si 3.84 -3.89 -10.44; Si 2.42 -6.28 9.93; Ni -1.85 6.94 10.01; Si 6.39 -2.04 -10.43; Ni 2.95 -6.08 -10.43; Ni 5.79 -4.84 10.00; Si -1.26 7.22 -10.43; Ni -4.69 5.70 -10.42"}, "run_times": ["r²SCAN+rVV10 stresses of the perfect crystal, for its lattice, in the DFT code (8 atoms): 113 s on 16 vCPUs (AMD EPYC).", "relaxations with the learned potential PET-MAD, which propose the guest's sites, 3 runs (96 to 214 atoms): 395 to 1,144 s each on 16 vCPUs (AMD EPYC).", "r²SCAN+rVV10 relaxation, 15 runs (96 to 214 atoms): 108 to 1,592 s each on 8 vCPUs (AMD EPYC, AMD EPYC 9755, Intel Xeon).", "r²SCAN+rVV10 single point, with a search for lower electronic states, in the DFT code, 2 runs (96 atoms): 674 to 1,136 s each on 8 vCPUs (AMD EPYC, Intel Xeon).", "rev-vdW-DF2 stresses of the perfect crystal, for its lattice, in the DFT code (8 atoms): 86 s on 16 vCPUs (AMD EPYC).", "rev-vdW-DF2 single point, with a search for lower electronic states, in the DFT code, 2 runs (96 atoms): 314 to 324 s each on 8 vCPUs (AMD EPYC, AMD EPYC 9755).", "RPBE+D4 stresses of the perfect crystal, for its lattice, in the DFT code (8 atoms): 76 s on 16 vCPUs (AMD EPYC).", "RPBE+D4 single point, with a search for lower electronic states, in the DFT code, 2 runs (96 atoms): 195 to 206 s each on 8 vCPUs (AMD EPYC, AMD EPYC 9755).", "r²SCAN+rVV10 single point, with a search for lower electronic states, in the DFT code (214 atoms): 905 s on 16 vCPUs (AMD EPYC).", "r²SCAN+rVV10 single point, with a search for lower electronic states, in the DFT code, 8 runs (214 atoms): 43 to 71 s each on one H100.", "rev-vdW-DF2 single point, with a search for lower electronic states, in the DFT code (214 atoms): 318 s on 16 vCPUs (AMD EPYC).", "rev-vdW-DF2 single point, with a search for lower electronic states, in the DFT code, 2 runs (214 atoms): 20 to 29 s each on one H200.", "RPBE+D4 single point, with a search for lower electronic states, in the DFT code (214 atoms): 334 s on 16 vCPUs (AMD EPYC).", "RPBE+D4 single point, with a search for lower electronic states, in the DFT code, 2 runs (214 atoms): 21 to 37 s each on one H200.", "r²SCAN+rVV10 relaxation (214 atoms): 27 s on one H200.", "r²SCAN+rVV10 relaxation, 7 runs (214 atoms): 23 to 54 s each on one H100.", "r²SCAN+rVV10 single point, with a search for lower electronic states, in the DFT code (214 atoms): 59 s on one H200.", "rev-vdW-DF2 single point, with a search for lower electronic states, in the DFT code, 2 runs (214 atoms): 35 to 47 s each on one H100.", "RPBE+D4 single point, with a search for lower electronic states, in the DFT code, 2 runs (214 atoms): 40 to 43 s each on one H100."]}